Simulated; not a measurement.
{"formula": "La2Ag2O2TeSe", "space_group": "P4mm", "property": "point defect", "of": {"defect": "O on Se's site"}, "method": {"name": "r²SCAN supercell at one k-point, searched from several starting structures in PBEsol, corrected for its size, and set against HSE06's band edges", "program": "VASP 6.6.1, with our DFT code for the band edges and the permittivity, and pydefect 0.10.1 for the correction"}, "notes": ["Charges from +2 to −4 were calculated, in a supercell of 64 atoms whose images lie 11.8 Å apart. There, at one mean-value k-point, away from Γ, VASP relaxed 26 defect structures with PBEsol, and then, with r²SCAN, the best at each charge that the defect held. A relaxation stops, often at its first step in the second functional, once it is predicted to gain under 4 meV more in the first or 8 meV in the second, and that gain is counted. One that runs out of steps may have up to 50 meV left. The size correction (after Kumagai and Oba) uses a static permittivity of 17 to 23 by axis.", "The band edges are HSE06's, by our DFT code, 2.0 eV apart. Aligned by the mean electrostatic potential, HSE06's valence-band top lies 0.32 eV below r²SCAN's, and its conduction-band bottom 0.10 eV above r²SCAN's, whose gap is 1.62 eV with the supercell's settings. These values leave out spin–orbit coupling, which narrows the ground state's gap by 0.19 eV. Unless it is said below, a deep level stays put while those edges move, so its depth changes by that edge's shift.", "An electron that might trap itself beside it wasn't sought. Only the nearest neighbours are listed, so longer bonds may be left out.", "The remaining notes are on the crystal's structure and ground state.", "r²SCAN puts Cu's and Ag's filled d levels too high, so such a compound's gap is typically 0.6 to 1.1 eV too narrow, and can close.", "With spin–orbit coupling a gap in r²SCAN is usually too narrow, so it needn't be nearer the real one than the gap without."], "caution": "Some of these results are doubtful; see the notes after them.", "values": {"stable_charges": null, "transition_levels": null, "formation_energy_with_fermi_level_at_valence_band_top_eV": null, "formation_energy_with_fermi_level_in_mid_gap_eV": null}, "structure": {"cell": {"a": 4.183, "c": 9.701}, "sites": [["Ag", "2c", 0.5, 0, 0], ["La", "1a", 0, 0, 0.3555], ["La", "1b", 0.5, 0.5, 0.5995], ["O", "2c", 0.5, 0, 0.4788], ["Te", "1a", 0, 0, 0.7943], ["Se", "1b", 0.5, 0.5, 0.1888]], "relaxed_in": "r²SCAN", "starting_structure": "a calculated one from the Open Quantum Materials Database"}, "ground_state": {"method": "r²SCAN", "program": "our DFT code", "energy_above_hull_meV_per_atom": 3, "magnetic_order": "none"}, "notes_on_the_results": {"notes": ["The defect's levels aren't settled, since at a charge of −1 a run didn't finish or didn't settle.", "The study goes on without counting those runs of the defect, so none of the numbers below is settled. As the Fermi level rises through the gap, the defect's charge goes from 0 to −1, then −2. (0/−1) lies 1.23 eV above the valence-band top and 0.82 eV below the conduction-band bottom. (−1/−2) lies 1.37 eV above the valence-band top and 0.68 eV below the conduction-band bottom.", "At a charge of 0, it has 1 Ag at 2.18 Å and 2 La at 2.39 Å, where Se had 4 Ag at 2.78 Å and 4 La at 3.37 Å (of which 3 Ag are now 3.47 to 4.01 Å away and 2 La are now 3.98 Å away), and lies 1.1 Å off the site. At a charge of −1, with one unpaired electron and 61% of the atoms' spin on one O and four Ag, it has 1 Ag at 2.22 Å and 2 La at 2.33 Å, where Se had 4 Ag at 2.78 Å and 4 La at 3.37 Å (of which 3 Ag are now 3.48 to 3.72 Å away and 2 La are now 4.04 Å away), and lies 1.2 Å off the site. At a charge of −2, it has 2 La at 2.25 Å, 1 Ag at 2.30 Å and 1 O at 2.67 Å, where Se had 4 Ag at 2.78 Å and 4 La at 3.37 Å (of which 3 Ag are now 3.57 to 3.62 Å away and 2 La are now 4.14 Å away), and lies 1.4 Å off the site, and one Ag atom has moved 0.9 Å towards the defect's site.", "Formation energy, not settled: 1.88 eV with the Fermi level in mid-gap (1.88 eV at the valence-band top and 0.38 eV at the conduction-band bottom), under the conditions of growth that favour the defect most, with chemical potentials, counted from the elements at 0 K, of −2.19 eV for O and −0.77 eV for Se, in equilibrium with elemental Ag, solid LaAgOSe from OQMD, solid LaAgOTe from OQMD, solid La₂O₃ from the Materials Project and solid La₆TeO₁₂ (structure by analogy). Under the conditions that favour it least, it costs 1.23 eV more. These energies put the crystal 3 meV per atom above its competing phases of other formulas, which is within the functional's error, so it is taken as level with them, which narrows the chemical potentials' range or fixes them.", "At a charge of −1 the defect can capture a hole from the valence-band top, which frees 1.23 eV. Its luminescence isn't settled, since its levels aren't, so these numbers are only for information. The atoms then move, by 5.7 amu^½ Å in mass-weighted distance, and give 0.42 eV to phonons, so the emission peaks at 0.81 eV. Of that relaxation, 0.15 eV is the correction for the cell's size, mostly for the ions' polarisation beyond it. The motion and its forces are only those within the cell. By the forces that set off that motion, the phonons' mean energy is 22 meV, and so the Huang–Rhys factor is 19. That makes the band 0.23 eV wide at half its height in the cold, and 0.36 eV at 300 K. The two states' parabolas cross 0.39 eV up, which is the classical barrier to capture without light. Any error in HSE06's gap passes into these energies.", "At a charge of −1 at least one starting structure didn't settle, or rearranged the whole cell, and is left out."], "on_the_method": {"known_error": "This sort of defect wasn't checked systematically, but donors' levels deeper than 0.1 eV were 0.4 eV from measured ones on average, and anion vacancies' 0.6 eV; formation energies were 0.5 eV off for Schottky and Frenkel pairs, nearly all in halides, and a like calculation of neutral oxygen vacancies was 0.8 eV off."}}, "run_times": {"this_property": ["Our DFT code, r²SCAN single point (8 atoms, 64 k-points): 11 s on 4 vCPUs (AMD EPYC).", "Our DFT code, HSE06 single point with band energies (8 atoms, 64 k-points, bands at 1 k-point): 46 s on 16 vCPUs (AMD EPYC).", "Our DFT code, r²SCAN single point with band energies (8 atoms, 147 k-points, bands at 4 k-points): 12 s on 4 vCPUs (AMD EPYC).", "Our DFT code, r²SCAN DFPT Γ-point phonons, permittivity and Born charges with their ground state (8 atoms, 100 k-points, further k-points of its own for the field's response): 39 s on 16 vCPUs (AMD EPYC).", "pydefect, finite-size charge corrections, 27 runs: 2 to 4 s each on 4 vCPUs, summing to 59 s.", "Its runs, timed or not, include those on the perfect crystal, and any on an element, but not those behind its hull of competing phases."]}}